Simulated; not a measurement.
{"formula": "Bi2ZrS5", "space_group": "Cmcm", "property": "band gap", "method": {"name": "HSE06, without phonons or spin–orbit coupling, but for the values that name the coupling", "program": "dft", "known_error": "In our tests on 56 compounds of Tl, Pb or Bi, HSE06 without spin–orbit coupling missed the measured gap by 0.5 eV on average, and was usually too wide."}, "notes": ["HSE06's band edges were sought on its k-mesh, at points where the ground state's bands lie at or near their edges, and where its own levels pointed to a narrower gap. So a place that symmetry doesn't fix is usually taken from those bands, and is only rough.", "The change that spin–orbit coupling makes to the gap is from HSE06 made self-consistent with it.", "In our tests on 16 gaps under 4 eV, HSE06 with the coupling was 0.2 eV narrower than measured on average, and it can be 1 eV narrower in an ionic crystal.", "Coordinates of k are in the reciprocal axes of the conventional cell."], "values": {"band_gap_eV": 1.8, "gap_type": "indirect", "valence_top_at": "near k = (0.55, 0.09, 0)", "conduction_bottom_at": "zone-boundary point k = (0, 1, 0)", "least_direct_gap_eV": 2.03, "least_direct_gap_at": "zone-boundary point k = (0, 1, 0)", "band_gap_with_spin_orbit_eV": 1.38, "least_direct_gap_with_spin_orbit_eV": 1.56}, "structure": {"cell": {"a": 5.304, "b": 13.257, "c": 12.836}, "sites": [["Bi", "8f", 0, 0.144, 0.0605], ["Zr", "4c", 0, 0.8027, 0.25], ["S", "4c", 0, 0.2697, 0.25], ["S", "8f", 0, 0.0532, 0.6235], ["S", "8f", 0, 0.3106, 0.5859]], "relaxed_in": "r²SCAN+rVV10", "starting_structure": "a calculated one from the Alexandria database"}, "ground_state": {"method": "r²SCAN+rVV10", "program": "dft", "energy_above_hull_meV_per_atom": 120, "band_gap_eV": 1.4, "band_gap_with_spin_orbit_eV": 1.13, "magnetic_order": "none"}, "run_times": {"this_property": ["HSE06 single point with band energies (16 atoms, 40 k-points, bands at 4 k-points): 23 s on 32 vCPUs (AMD EPYC).", "HSE06 single point with band energies (16 atoms, 12 k-points, bands at 2 k-points): 18 s on 16 vCPUs (AMD EPYC).", "HSE06+SOC single point with band energies (16 atoms, 12 k-points, bands at 2 k-points): 54 s on 32 vCPUs (AMD EPYC).", "Together these used 46 vCPU-minutes."]}}